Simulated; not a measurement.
{"formula": "BaBi2Nb2O9", "space_group": "I4/mmm", "property": "surface energy and band edges", "of": {"face": "(1 1 0)", "termination": "half a plane of O, with BaBi2Nb2O3 at 1.39 Å beneath it as cut"}, "method": {"name": "r²SCAN on a slab, with HSE06 for the band edges that are marked so", "program": "dft", "known_error": "In our tests on ten faces, ionisation energies were on average 0.4 eV off in HSE06 and 0.8 in r²SCAN, and up to 1.1 and 1.7 too low (MgO), and seven faces' affinities 0.3 and 0.4 eV off on average, and up to 0.9 and 1.2; the surface energy is untested."}, "notes": ["The cut leaves half of one plane on each side, and a face that ends in a whole plane can have very different values.", "The cut breaks 8.7 Ba–O (2.79 to 2.83 Å), 5.8 Bi–O (2.31 Å) and 5.8 Nb–O (1.98 Å) bonds per nm², besides 5.8 Bi–O (2.93 Å) contacts, for the two new faces together.", "The slab is bare and stoichiometric. A learned potential (PET-OMat) chose its cut and starting positions, from which r²SCAN relaxed it, with its middle held. A reconstruction may have been missed.", "The remaining notes are on the crystal's structure and ground state.", "The gap in r²SCAN is typically 20 to 30% too narrow, by our tests."], "caution": "Some of these results are doubtful; see the notes after them.", "values": {"surface_energy_J_per_m2": null, "ionisation_energy_eV": 6.45, "electron_affinity_eV": 4.55, "ionisation_energy_hse06_eV": 7.19, "electron_affinity_hse06_eV": 4.35, "gap_at_face_eV": 1.9, "tensile_surface_stress_averaged_over_directions_N_per_m": -1.7, "outer_atoms_move_out_from_slab_middle_A": {"O": {"least": -0.29, "greatest": -0.04}}}, "structure": {"cell": {"a": 3.943, "c": 24.663}, "sites": [["Ba", "2a", 0, 0, 0], ["Bi", "4e", 0, 0, 0.2012], ["Nb", "4e", 0, 0, 0.4105], ["O", "2b", 0, 0, 0.5], ["O", "4d", 0, 0.5, 0.25], ["O", "4e", 0, 0, 0.3351], ["O", "8g", 0, 0.5, 0.0822]], "relaxed_in": "r²SCAN", "starting_structure": "a calculated one from the Open Quantum Materials Database", "slab": {"atoms": 84, "thickness_A": 16.7, "surface_cell": {"a": 5.58, "b": 12.64, "gamma": 102.7}}}, "ground_state": {"method": "r²SCAN", "program": "dft", "energy_above_hull_meV_per_atom": 21, "magnetic_order": "none"}, "notes_on_the_results": {"notes": ["Relaxed in a learned potential, the crystal would itself distort in this face's cell. That may have lowered the surface energy by up to 0.12 J/m², so it isn't given as a value. The slab's free planes may have distorted too, so its other values are less sure.", "Relaxing moves O atoms by up to 1.5 Å, so the values are of a face that has rearranged, and may no longer end as it was cut.", "The surface energy isn't converged with thickness: a thinner slab gives 1.1 J/m².", "The surface stress isn't converged with thickness: a thinner slab gives -0.8 N/m.", "The values leave out spin–orbit coupling, which takes the crystal's gap from 1.90 to 1.89 eV, and can move both band edges.", "Another cut of this face, which the learned potential puts about as low or lower, wasn't calculated to the end or failed a check.", "The remaining notes are on the crystal's structure and ground state.", "The crystal lies 21 meV per atom above another structure of this formula, one from the Materials Project in space group Cmc2_1."]}, "run_times": {"this_property": ["The learned potential PET-OMat, first guess at the structure, which DFT may not use (14 atoms): 7 s on 4 vCPUs (AMD EPYC).", "The learned potential PET-OMat, screening and relaxations of candidate slabs, 4 runs (at most 128 atoms): from 99 s (1 face) to 16 min (13 faces) on 16 vCPUs, summing to 23 min.", "r²SCAN single point, 13 runs: from 52 s (14 atoms, 1,200 k-points) to 11 min (126 atoms, 42 k-points, cell with vacuum) on 16 vCPUs (Intel Xeon), summing to 48 min.", "r²SCAN single point, 4 runs: from 16 s (14 atoms, 72 k-points) to 49 s (56 atoms, 3 k-points, cell with vacuum) on 4 vCPUs (Intel Xeon), summing to 2.0 min.", "r²SCAN relaxation in a fixed cell, 7 runs (cell with vacuum): from 56 s (56 atoms, 6 k-points, 8 steps) to 7.6 min (126 atoms, 20 k-points, 10 steps) on 16 vCPUs (Intel Xeon), summing to 24 min.", "r²SCAN single point with band energies, 3 runs (cell with vacuum): from 3.2 min (112 atoms, 8 k-points, bands at 18 k-points) to 6.5 min (126 atoms, 42 k-points, bands at 15 k-points) on 16 vCPUs (Intel Xeon), summing to 14 min.", "r²SCAN single point with band energies (14 atoms, 49 k-points, bands at 1 k-point): 8 s on 4 vCPUs (Intel Xeon).", "HSE06 single point with band energies (14 atoms, 49 k-points, bands at 2 k-points): 27 s on 16 vCPUs (Intel Xeon).", "HSE06 single point, 2 runs (cell with vacuum): 1.9 min (56 atoms, 3 k-points) and 16 min (84 atoms, 6 k-points) on 16 vCPUs (Intel Xeon).", "Together these used 34 vCPU-hours.", "These runs were for 5 cuts of its faces together."]}}